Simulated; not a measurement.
{"formula": "BaCaCoO4", "space_group": "P2_1/m", "property": "altermagnetism and spin splitting", "method": {"name": "r²SCAN+U (U = 2.3 eV on Co)", "program": "dft", "known_error": "Its classing of a given order agreed with a second analysis for all 137 antiferromagnets in our tests, so it is as sure as the calculated order and structure."}, "notes": ["These values belong to the calculated collinear order, which may well not be the real one, and another order would have others.", "In the calculated order, spins are opposed in half of the Co–Co pairs at 4.28 Å and in half at 5.19 Å. The real crystal's pattern can be another.", "The remaining notes are on the crystal's structure and ground state.", "In our tests on oxides, the gap in r²SCAN with a U missed measured ones by 0.5 eV on average, and was about as often too wide as too narrow.", "r²SCAN+U can choose the wrong magnetic order, or give one to a crystal that really has none."], "values": {"is_altermagnet": false, "largest_spin_moment_within_a_sphere_μB": 2.92}, "structure": {"cell": {"a": 5.673, "b": 5.771, "c": 7.158, "beta": 108.22}, "sites": [["Ba", "2e", 0.2196, 0.25, 0.4317], ["Ca", "2e", 0.3014, 0.25, 0.9589], ["Co", "2e", 0.7483, 0.25, 0.8246], ["O", "2e", 0.9388, 0.25, 0.6661], ["O", "2e", 0.9458, 0.25, 0.0687], ["O", "4f", 0.4675, 0.5115, 0.219]], "relaxed_in": "r²SCAN+U (U = 2.3 eV on Co)", "starting_structure": "a calculated one from the Alexandria database"}, "ground_state": {"method": "r²SCAN+U", "program": "dft", "energy_above_hull_meV_per_atom": 99, "magnetic_order": "antiferromagnetic"}, "notes_on_the_results": {"notes": ["It isn't an altermagnet, since a translation takes one spin's atoms to the other's, which makes the two spins' bands the same at every k-point. None of the orders that were searched is one."]}}